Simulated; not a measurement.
{"formula": "CsAg5Te3", "space_group": "P4_2/mnm", "property": "the gap and the moments in a hybrid functional", "method": {"name": "a hybrid functional, starting from the crystal as relaxed in r²SCAN+rVV10", "program": "dft", "settings": {"hybrid": "B3LYP"}, "run_in": "B3LYP", "as_run": ["The DFT code calculated the crystal as relaxed in r²SCAN+rVV10, with no atom moved, in B3LYP, which has 20% exact exchange at every range, with parameters fitted to molecules."], "in_general": "Bands and any moments are made self-consistent in the hybrid from the ground state's magnetic order, with atoms held and without spin–orbit coupling. The less a crystal screens, the more exact exchange it needs. In our tests against 125 nonmagnetic solids' measured gaps, HSE06 was mostly nearer where PBE0 gave under 5 eV, which averaged 0.5 too wide. PBE0 was nearer above. Beyond 6.5 eV both fell short. The DFT code gives the levels and the moments, and our own scripts find the band edges among them.", "caveats": ["Spin–orbit coupling, which is left out, may narrow this gap. In our tests on 257 tellurides, pooled over methods from PBE and r²SCAN to hybrids and G₀W₀, it took 0.2 eV off the gap in the median, and up to 0.6.", "Those differ slightly, which adds to the error of any difference between the runs, and can by itself fail a check."]}, "notes": ["The DFT code calculated the crystal as relaxed in r²SCAN+rVV10, with no atom moved, in B3LYP, which has 20% exact exchange at every range, with parameters fitted to molecules."], "values": {"band_gap_by_B3LYP_in_eV": 0.91}, "structure": {"cell": {"a": 14.619, "c": 4.547}, "sites": [["Cs", "4f", 0.1114, 0.1114, 0], ["Ag", "4g", 0.1802, 0.8198, 0], ["Ag", "8i", 0.0143, 0.3977, 0], ["Ag", "8i", 0.211, 0.415, 0], ["Te", "4f", 0.3998, 0.3998, 0], ["Te", "8i", 0.1765, 0.6146, 0]], "relaxed_in": "r²SCAN+rVV10", "starting_structure": "a measured one from the Crystallography Open Database"}, "notes_on_the_results": {"notes": ["Band gap (B3LYP): 0.91 eV, direct, at Γ. Spin–orbit coupling, which is left out, may narrow this gap. In our tests on 257 tellurides, pooled over methods from PBE and r²SCAN to hybrids and G₀W₀, it took 0.2 eV off the gap in the median, and up to 0.6. r²SCAN+rVV10's own gap is 0.17 eV, and direct."]}, "run_times": {"this_calculation": ["B3LYP single point (36 atoms, 6 k-points): 24 s on 32 vCPUs (AMD EPYC).", "B3LYP single point with band energies, 2 runs (36 atoms, 6 k-points): 48 s (bands at 2 k-points) and 84 s (bands at 3 k-points) on 32 vCPUs (AMD EPYC).", "B3LYP single point (36 atoms, 6 k-points): 2.3 min on 32 vCPUs (AMD EPYC).", "Together these used 2.6 vCPU-hours."]}}